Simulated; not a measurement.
{"formula": "Ni3InSnS2", "space_group": "R-3m", "property": "relaxed structure and formation energy", "method": {"name": "r²SCAN", "program": "dft", "known_error": "On compounds other than oxides and halides in our tests, it missed measured formation enthalpies by 0.06 eV per atom and volumes by 1.6% on average. Its competing phases and elements may have used any of our builds. Put on one zero, their energies agreed within 0.13 meV per atom in nine of ten, but about one magnetic run in fifty ended in another state."}, "notes": ["A learned potential took the relaxation's first steps, and DFT finished it. No distortion of lower symmetry was looked for, except any that an order of spins or orbitals brings, so the crystal may be unstable against one.", "The values with spin–orbit coupling rest on a further run, with no atom moved and the spins started along c. All the others leave it out.", "The hull is built from a list of measured and predicted phases of these elements, in the same method. Most of those were relaxed by a learned potential and then loosely by DFT, which in a few left the potential's cell as it was.", "In our tests the cohesive energies of 22 transition metals missed by 0.4 eV per atom on average, and a compound carries its elements' errors in proportion.", "The states at the Fermi level are averaged over about 0.1 eV."], "caution": "Some of these results are doubtful; see the notes after them.", "structure": {"cell": {"a": 5.454, "c": 13.213}, "sites": [["Ni", "9d", 0.5, 0, 0.5], ["In", "3b", 0, 0, 0.5], ["Sn", "3a", 0, 0, 0], ["S", "6c", 0, 0, 0.278]], "relaxed_in": "r²SCAN", "before_relaxation": {"source": "a calculated one from the Open Quantum Materials Database", "space_group": "R-3m", "cell": {"a": 5.475, "c": 13.387}, "sites": [["Ni", "9d", 0.5, 0, 0.5], ["In", "3b", 0, 0, 0.5], ["Sn", "3a", 0, 0, 0], ["S", "6c", 0, 0, 0.2782]]}}, "values": {"formation_energy_eV_per_atom": -0.422, "energy_above_hull_meV_per_atom": 26, "cohesive_energy_eV_per_atom": 4.07, "band_gap_eV": 0.0, "states_at_fermi_level_per_eV_per_atom": 0.61, "unenhanced_sommerfeld_coefficient_mJ_per_K2_per_mol_of_atoms": 1.44, "density_g_per_cm3": 6.93, "volume_Å3_per_atom": 16.21, "magnetic_order": "ferromagnetic", "kind_of_order_is_decided_in_this_method": false, "net_moment_μB_per_formula_unit": 0.27, "formation_energy_with_spin_orbit_eV_per_atom": -0.42, "band_gap_with_spin_orbit_eV": 0.0, "dimensions_of_bonding": 3, "is_polar": false, "nearest_neighbours_Å": {"Ni–S": 2.15, "Ni–Sn": 2.71, "Ni–In": 2.73}, "neighbours": {"Ni": "2 S at 2.15 Å (180° apart), 2 Sn at 2.71 Å, 4 Ni at 2.73 Å and 2 In at 2.73 Å", "In": "6 Ni at 2.73 Å and 2 S at 2.93 Å [6 more S at 3.48 Å]", "Sn": "6 Ni at 2.71 Å and 6 S at 3.23 Å [2 more S at 3.67 Å]", "S": "3 Ni at 2.15 Å, 1 In at 2.93 Å and 3 Sn at 3.23 Å"}, "shortest_distances_of_other_pairs_Å": {"In–Sn": 3.84}, "lowest_mixture_of_other_formulas": [{"formula": "Ni6Sn5", "space_group": "C2/c", "share_of_atoms": 0.314, "formation_energy_eV_per_atom": -0.226, "structure_is_from": "our own calculations"}, {"formula": "Ni3S2", "space_group": "R32", "share_of_atoms": 0.262, "formation_energy_eV_per_atom": -0.432, "structure_is_from": "the Materials Project"}, {"formula": "Ni3In2S2", "space_group": "R-3m", "share_of_atoms": 0.233, "formation_energy_eV_per_atom": -0.488, "structure_is_from": "the Materials Project"}, {"formula": "In2S3", "space_group": "I4_1/amd", "share_of_atoms": 0.191, "formation_energy_eV_per_atom": -0.767, "structure_is_from": "the Materials Project"}], "energy_above_that_mixture_meV_per_atom": 22}, "notes_on_the_results": {"notes": ["Through its 6 S, Sn shares edges with 6 Sn. That count leaves out Ni and In.", "The formation energy is relative to ferromagnetic fcc Ni, tetragonal In, grey Sn and orthorhombic S₈.", "The crystal lies 26 meV per atom above another structure of this formula, one from OQMD in space group R-3m too but with its atoms arranged differently. That structure has a formation energy of −0.447 eV per atom and 16.0 Å³ per atom, and is listed with 7 atoms in its primitive cell. On its own mesh of k-points, that structure's gap is zero in r²SCAN.", "The magnetic order is undecided, since the lowest states are too close to rank with confidence. DFT often gives a metal weak moments that the real one lacks, so this one's may not be real.", "Its states at the Fermi level have no value with spin–orbit coupling, since the ground state and the further runs with it and without it don't all have the same net moment, which may or may not be the coupling's doing."]}, "run_times": {"relaxation_and_ground_state": ["The learned potential PET-OMat, first guess at the structure, which DFT may not use (7 atoms): 7 s on 4 vCPUs (Intel Xeon).", "r²SCAN single point, 9 runs (7 atoms): from 7 s (432 k-points, light settings) to 68 s (484 k-points, spin-polarised, light settings) on 4 vCPUs, summing to 3.9 min.", "r²SCAN single point, 5 runs (spin-polarised, light settings): from 8 s (14 atoms, 242 k-points) to 20 s (14 atoms, 256 k-points) on 16 vCPUs (AMD EPYC), summing to 69 s.", "r²SCAN relaxation (7 atoms, 7×7×7 k-mesh, spin-polarised, 5 steps): 10 s on 16 vCPUs (AMD EPYC).", "r²SCAN single point with band energies (7 atoms, 9×9×9 k-mesh, bands at 189 k-points, spin-polarised): 18 s on 16 vCPUs (AMD EPYC).", "r²SCAN single point with density of states, 2 runs (7 atoms, 243 k-points, 1,944-point k-mesh for the density of states, spin-polarised): 11 s each on 16 vCPUs (AMD EPYC).", "r²SCAN+SOC single point with density of states (7 atoms, 243 k-points, 1,944-point k-mesh for the density of states): 24 s on 16 vCPUs (AMD EPYC).", "Together these used 54 vCPU-minutes."]}}